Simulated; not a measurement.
{"pair": "He–Sn", "atomic_numbers": [2, 50], "series": ["Short-range repulsion between He and another atom", "Short-range repulsion between Sn and another atom"], "about": "The energy of two neutral atoms as they're pushed together, over that of the separate atoms in the same method. It sets how an ion scatters and slows in plasma etching, sputtering and implantation. Each value is that of the lowest electronic state found with the nuclei at rest. A real collision can be too fast to stay in that state, and can eject electrons, and in a solid the neighbours change the last few eV.", "method": "All-electron calculations in PySCF, spin-unrestricted, with scalar relativity (spin-free X2C), Gaussian nuclei, density fitting and no spin–orbit coupling. The basis is Dyall's uncontracted all-electron triple-zeta one, to which we added even-tempered diffuse functions, and d and f functions in its gaps. It has no counterpoise correction. Of the functionals, r²SCAN is the main one, and only ωB97M-V has a term for dispersion.", "search": "At each distance r²SCAN searched the spins and the numbers of filled σ, π, δ and φ orbitals, in the like double-zeta basis, with real orbitals and the symmetry C2v. It moved one electron at a time, tried the neighbouring distances' configurations and orbitals, and tried opposite spins on the two atoms. The other methods ranked up to twelve of its configurations within 2 eV of its lowest, in that basis. Its own lowest few and each of theirs were then run in the triple-zeta basis, where each method gives its lowest. They all start from r²SCAN's orbitals, so they can miss a state that it puts higher or lacks, as where Hartree–Fock would part the two spins further, or slide into another of the same symmetry. No solution's stability was tested, so one may be a saddle point, and too high. For each free atom, up to eight within 2 eV were run in every method. A d-block atom was also run from every high-spin filling of its s and d orbitals, and of their hybrids. Under about 100 eV, Hartree–Fock then made a like search of its own for the pair, and gives the lower of its two results. MP2 and CCSD(T) weren't run on that search's states.", "correlated_methods": "CCSD(T) is unrestricted MP2 in the triple-zeta basis, plus the difference between CCSD(T) and MP2 in the double-zeta one, without its highest empty orbitals. For the pair it's the lowest over the configurations that are lowest in r²SCAN, ωB97M-V or MP2. A run with an amplitude over 0.6 has broken down, and isn't counted, for the pair or for an atom. CCSD(T) also needs the same Hartree–Fock determinant in both bases. So under 100 eV it isn't given where a jump in the difference between their MP2 correlation energies suggests otherwise, as at about 0.2% of points. MP2 and CCSD(T) correlate the outer 24 of the 52 electrons, and are given only at distances where a gap still lies between those and the rest. In MP2 tests of four heavy pairs that freeze shallow shells, that raised the repulsion by up to 4% at 20 to 110 eV, and by up to 16% at a few eV.", "formulas": "ZBL, Kr–C and Molière aren't calculations of this pair. They're the general screened Coulomb formulas that simulators of sputtering and implantation use, with the last two on Firsov's screening length, as in SDTrimSP's manual (Mutzke et al., report IPP 2019-02).", "numerical_checks": "A sample of 89 pairs was searched again, about twice as widely. Atoms with open d shells are the hardest to search, and there is one such atom in 39 of those pairs, and two in 14. Of the sample's 1845 distances, the second search was over 0.05 eV lower at 5 (at worst by 0.08 eV, for Mg–La at 2.2 Å, or 4% of its energy of 2.11 eV), and the first at 4 (at worst by 0.12 eV, for Br–Zr at 2 Å, or 7.1% of its energy of -1.67 eV). At 24 test geometries of 12 pairs, a much finer grid, exact integrals on the same density, and dropping fewer nearly dependent functions each moved r²SCAN's repulsion by at most 0.004 eV, and at most 0.7%.", "lab_check": "This sort of pair hasn't been checked against measurements, which we have only for pairs of noble gases. Pairs of noble gases missed our check against 26 curves of 14 pairs, which were fitted to the scattering of fast beams between 1954 and 1974, and mostly come from one review (Leonas, Sov. Phys. Usp. 15, 266 (1973)). At the middles of those curves, from 0.4 to 78 eV, r²SCAN's closest approach is off by a mean 5.4% (the mark was 5%, the signed mean is +3.7% and the worst 13%), CCSD(T)'s by 5.4% and the ZBL formula's by 9.7%. In its changes between pairs, of a mean 0.61 Å, r²SCAN is off by 21% (the mark was a third), with the right sign in 219 of the 222 over 0.1 Å.", "free_atoms_in_r²SCAN": {"He": {"spin": 0, "highest_filled_level_eV": -16.54}, "Sn": {"spin": 2, "highest_filled_level_eV": -4.41}}, "energies_eV": [{"distance_Å": 0.1, "r²SCAN": 6729.6, "LDA": 6727.8, "PBE0": 6728.7, "ωB97M-V": 6729.4, "Hartree–Fock": 6730.1, "MP2": 6729.1, "CCSD(T)": 6729.2, "ZBL": 7055.0, "Kr–C": 6903.2, "Molière": 6596.9}, {"distance_Å": 0.125, "r²SCAN": 4645.3, "LDA": 4643.9, "PBE0": 4644.6, "ωB97M-V": 4645.2, "Hartree–Fock": 4645.9, "MP2": 4644.7, "CCSD(T)": 4644.8, "ZBL": 4902.8, "Kr–C": 4767.2, "Molière": 4563.9}, {"distance_Å": 0.15, "r²SCAN": 3383.5, "LDA": 3382.0, "PBE0": 3382.9, "ωB97M-V": 3383.4, "Hartree–Fock": 3384.2, "MP2": 3382.9, "CCSD(T)": 3383.1, "ZBL": 3576.2, "Kr–C": 3463.6, "Molière": 3321.2}, {"distance_Å": 0.2, "r²SCAN": 2013.9, "LDA": 2011.8, "PBE0": 2013.4, "ωB97M-V": 2013.9, "Hartree–Fock": 2015.3, "MP2": 2013.7, "CCSD(T)": 2013.9, "ZBL": 2089.5, "Kr–C": 2020.2, "Molière": 1949.2}, {"distance_Å": 0.25, "r²SCAN": 1306.0, "LDA": 1303.6, "PBE0": 1305.5, "ωB97M-V": 1306.0, "Hartree–Fock": 1307.8, "MP2": 1306.2, "CCSD(T)": 1306.3, "ZBL": 1324.1, "Kr–C": 1284.6, "Molière": 1256.5}, {"distance_Å": 0.3, "r²SCAN": 877.4, "LDA": 875.4, "PBE0": 877.0, "ωB97M-V": 877.4, "Hartree–Fock": 878.9, "MP2": 877.5, "CCSD(T)": 877.6, "ZBL": 885.6, "Kr–C": 863.8, "Molière": 863.4}, {"distance_Å": 0.35, "r²SCAN": 604.4, "LDA": 602.7, "PBE0": 604.0, "ωB97M-V": 604.3, "Hartree–Fock": 605.4, "MP2": 604.3, "CCSD(T)": 604.3, "ZBL": 616.3, "Kr–C": 604.1, "Molière": 621.1}, {"distance_Å": 0.4, "r²SCAN": 427.6, "LDA": 426.2, "PBE0": 427.3, "ωB97M-V": 427.6, "Hartree–Fock": 428.5, "MP2": 427.4, "CCSD(T)": 427.4, "ZBL": 442.3, "Kr–C": 435.1, "Molière": 462.0}, {"distance_Å": 0.45, "r²SCAN": 311.1, "LDA": 309.8, "PBE0": 310.9, "ωB97M-V": 311.1, "Hartree–Fock": 311.9, "MP2": 310.9, "CCSD(T)": 310.9, "ZBL": 325.5, "Kr–C": 320.7, "Molière": 352.3}, {"distance_Å": 0.5, "r²SCAN": 232.6, "LDA": 231.2, "PBE0": 232.3, "ωB97M-V": 232.6, "Hartree–Fock": 233.5, "MP2": 232.3, "CCSD(T)": 232.3, "ZBL": 244.5, "Kr–C": 241.0, "Molière": 273.8}, {"distance_Å": 0.6, "r²SCAN": 138.8, "LDA": 137.3, "PBE0": 138.7, "ωB97M-V": 139.0, "Hartree–Fock": 140.2, "MP2": 138.6, "CCSD(T)": 138.8, "ZBL": 145.0, "Kr–C": 142.5, "Molière": 172.1}, {"distance_Å": 0.7, "r²SCAN": 87.3, "LDA": 85.75, "PBE0": 87.26, "ωB97M-V": 87.56, "Hartree–Fock": 88.96, "MP2": 87.2, "CCSD(T)": 87.44, "ZBL": 90.47, "Kr–C": 88.4, "Molière": 112.2}, {"distance_Å": 0.8, "r²SCAN": 55.72, "LDA": 54.35, "PBE0": 55.71, "ωB97M-V": 55.94, "Hartree–Fock": 57.19, "MP2": 55.66, "CCSD(T)": 55.87, "ZBL": 58.64, "Kr–C": 56.96, "Molière": 74.98}, {"distance_Å": 0.9, "r²SCAN": 35.6, "LDA": 34.48, "PBE0": 35.6, "ωB97M-V": 35.78, "Hartree–Fock": 36.7, "MP2": 35.57, "CCSD(T)": 35.71, "ZBL": 39.15, "Kr–C": 37.8, "Molière": 50.99}, {"distance_Å": 1.0, "r²SCAN": 22.79, "LDA": 21.88, "PBE0": 22.8, "ωB97M-V": 22.95, "Hartree–Fock": 23.59, "MP2": 22.79, "CCSD(T)": 22.87, "ZBL": 26.75, "Kr–C": 25.68, "Molière": 35.13}, {"distance_Å": 1.1, "r²SCAN": 14.66, "LDA": 13.92, "PBE0": 14.69, "ωB97M-V": 14.81, "Hartree–Fock": 15.27, "MP2": 14.71, "CCSD(T)": 14.74, "ZBL": 18.64, "Kr–C": 17.78, "Molière": 24.46}, {"distance_Å": 1.2, "r²SCAN": 9.509, "LDA": 8.88, "PBE0": 9.549, "ωB97M-V": 9.648, "Hartree–Fock": 9.989, "MP2": 9.595, "CCSD(T)": 9.599, "ZBL": 13.2, "Kr–C": 12.49, "Molière": 17.18}, {"distance_Å": 1.3, "r²SCAN": 6.225, "LDA": 5.682, "PBE0": 6.27, "ωB97M-V": 6.354, "Hartree–Fock": 6.63, "MP2": 6.343, "CCSD(T)": 6.327, "ZBL": 9.485, "Kr–C": 8.882, "Molière": 12.15}, {"distance_Å": 1.4, "r²SCAN": 4.117, "LDA": 3.64, "PBE0": 4.162, "ωB97M-V": 4.234, "Hartree–Fock": 4.474, "MP2": 4.256, "CCSD(T)": 4.227, "ZBL": 6.904, "Kr–C": 6.377, "Molière": 8.642}, {"distance_Å": 1.5, "r²SCAN": 2.75, "LDA": 2.326, "PBE0": 2.792, "ωB97M-V": 2.853, "Hartree–Fock": 3.074, "MP2": 2.898, "CCSD(T)": 2.863, "ZBL": 5.086, "Kr–C": 4.614, "Molière": 6.179}, {"distance_Å": 1.6, "r²SCAN": 1.854, "LDA": 1.473, "PBE0": 1.89, "ωB97M-V": 1.94, "Hartree–Fock": 2.149, "MP2": 1.999, "CCSD(T)": 1.964, "ZBL": 3.787, "Kr–C": 3.361, "Molière": 4.438}, {"distance_Å": 1.8, "r²SCAN": 0.859, "LDA": 0.553, "PBE0": 0.88, "ωB97M-V": 0.912, "Hartree–Fock": 1.1, "MP2": 0.975, "CCSD(T)": 0.95, "ZBL": 2.164, "Kr–C": 1.811, "Molière": 2.316}, {"distance_Å": 2.0, "r²SCAN": 0.402, "LDA": 0.159, "PBE0": 0.409, "ωB97M-V": 0.426, "Hartree–Fock": 0.586, "MP2": 0.476, "CCSD(T)": 0.463, "ZBL": 1.281, "Kr–C": 0.991, "Molière": 1.223}, {"distance_Å": 2.2, "r²SCAN": 0.186, "LDA": -0.002, "PBE0": 0.182, "ωB97M-V": 0.189, "Hartree–Fock": 0.317, "MP2": 0.223, "CCSD(T)": 0.219, "ZBL": 0.782, "Kr–C": 0.549, "Molière": 0.653}, {"distance_Å": 2.4, "r²SCAN": 0.084, "LDA": -0.059, "PBE0": 0.074, "ωB97M-V": 0.075, "Hartree–Fock": 0.171, "MP2": 0.095, "CCSD(T)": 0.095, "ZBL": 0.49, "Kr–C": 0.307, "Molière": 0.351}, {"distance_Å": 2.6, "r²SCAN": 0.036, "LDA": -0.07, "PBE0": 0.024, "ωB97M-V": 0.022, "Hartree–Fock": 0.091, "MP2": 0.033, "CCSD(T)": 0.034, "ZBL": 0.314, "Kr–C": 0.173, "Molière": 0.19}], "closest_approach": {"about": "The turning point of a head-on collision with that energy in the centre-of-mass frame, by interpolating each method's energies.", "values": [{"energy_eV": 1, "distance_Å": {"r²SCAN": 1.76, "LDA": 1.682, "PBE0": 1.766, "ωB97M-V": 1.775, "Hartree–Fock": 1.83, "MP2": 1.793, "CCSD(T)": 1.786, "ZBL": 2.099, "Kr–C": 1.997, "Molière": 2.064}, "formulas'_errors_in_%_of_r²SCAN's_distance": {"ZBL": 19.3, "Kr–C": 13.5, "Molière": 17.3}, "of_the_methods_but_Hartree–Fock": {"spread_in_%_of_r²SCAN's_distance": 6.3, "against_ZBL": "all stop the atoms closer together"}}, {"energy_eV": 3, "distance_Å": {"r²SCAN": 1.478, "LDA": 1.443, "PBE0": 1.482, "ωB97M-V": 1.487, "Hartree–Fock": 1.507, "MP2": 1.491, "CCSD(T)": 1.488, "ZBL": 1.682, "Kr–C": 1.636, "Molière": 1.72}, "formulas'_errors_in_%_of_r²SCAN's_distance": {"ZBL": 13.8, "Kr–C": 10.7, "Molière": 16.3}, "of_the_methods_but_Hartree–Fock": {"spread_in_%_of_r²SCAN's_distance": 3.2, "against_ZBL": "all stop the atoms closer together"}}, {"energy_eV": 10, "distance_Å": {"r²SCAN": 1.188, "LDA": 1.173, "PBE0": 1.189, "ωB97M-V": 1.192, "Hartree–Fock": 1.2, "MP2": 1.19, "CCSD(T)": 1.19, "ZBL": 1.284, "Kr–C": 1.265, "Molière": 1.357}, "formulas'_errors_in_%_of_r²SCAN's_distance": {"ZBL": 8.0, "Kr–C": 6.4, "Molière": 14.2}, "of_the_methods_but_Hartree–Fock": {"spread_in_%_of_r²SCAN's_distance": 1.5, "against_ZBL": "all stop the atoms closer together"}}, {"energy_eV": 30, "distance_Å": {"r²SCAN": 0.938, "LDA": 0.931, "PBE0": 0.938, "ωB97M-V": 0.94, "Hartree–Fock": 0.946, "MP2": 0.938, "CCSD(T)": 0.939, "ZBL": 0.969, "Kr–C": 0.959, "Molière": 1.043}, "formulas'_errors_in_%_of_r²SCAN's_distance": {"ZBL": 3.3, "Kr–C": 2.2, "Molière": 11.2}, "of_the_methods_but_Hartree–Fock": {"spread_in_%_of_r²SCAN's_distance": 1.0, "against_ZBL": "all stop the atoms closer together"}}, {"energy_eV": 100, "distance_Å": {"r²SCAN": 0.67, "LDA": 0.667, "PBE0": 0.67, "ωB97M-V": 0.671, "Hartree–Fock": 0.674, "MP2": 0.67, "CCSD(T)": 0.67, "ZBL": 0.678, "Kr–C": 0.673, "Molière": 0.728}, "formulas'_errors_in_%_of_r²SCAN's_distance": {"ZBL": 1.2, "Kr–C": 0.5, "Molière": 8.6}, "of_the_methods_but_Hartree–Fock": {"spread_in_%_of_r²SCAN's_distance": 0.6, "against_ZBL": "all stop the atoms closer together"}}, {"energy_eV": 300, "distance_Å": {"r²SCAN": 0.456, "LDA": 0.4553, "PBE0": 0.4559, "ωB97M-V": 0.456, "Hartree–Fock": 0.4565, "MP2": 0.4559, "CCSD(T)": 0.4559, "ZBL": 0.4639, "Kr–C": 0.4614, "Molière": 0.4815}, "formulas'_errors_in_%_of_r²SCAN's_distance": {"ZBL": 1.7, "Kr–C": 1.2, "Molière": 5.6}, "of_the_methods_but_Hartree–Fock": {"spread_in_%_of_r²SCAN's_distance": 0.2, "against_ZBL": "all stop the atoms closer together"}}, {"energy_eV": 1000, "distance_Å": {"r²SCAN": 0.2832, "LDA": 0.2829, "PBE0": 0.2831, "ωB97M-V": 0.2831, "Hartree–Fock": 0.2834, "MP2": 0.2832, "CCSD(T)": 0.2832, "ZBL": 0.2843, "Kr–C": 0.2809, "Molière": 0.2796}, "formulas'_errors_in_%_of_r²SCAN's_distance": {"ZBL": 0.4, "Kr–C": -0.8, "Molière": -1.3}, "of_the_methods_but_Hartree–Fock": {"spread_in_%_of_r²SCAN's_distance": 0.1, "against_ZBL": "all stop the atoms closer together"}}, {"energy_eV": 3000, "distance_Å": {"r²SCAN": 0.1605, "LDA": 0.1605, "PBE0": 0.1605, "ωB97M-V": 0.1605, "Hartree–Fock": 0.1606, "MP2": 0.1605, "CCSD(T)": 0.1605, "ZBL": 0.1653, "Kr–C": 0.1623, "Molière": 0.1587}, "formulas'_errors_in_%_of_r²SCAN's_distance": {"ZBL": 3.0, "Kr–C": 1.1, "Molière": -1.1}, "of_the_methods_but_Hartree–Fock": {"spread_in_%_of_r²SCAN's_distance": 0.0, "against_ZBL": "all stop the atoms closer together"}}]}, "momentum_transfer_cross_section": {"about": "The classical scattering integral of 1 − cos θ over the impact area, at that energy in the centre-of-mass frame, by our own quadrature. A calculated curve counts only where it's positive, so the pair's attraction is left out. The nuclear stopping is the energy that the moving atom loses to one at rest, integrated over the impact area, and so is that area times half its loss in a head-on collision. It's for the elements' mean masses, and leaves out electronic stopping.", "values": [{"energy_eV": 100, "area_Å²": {"r²SCAN": 1.78, "LDA": 1.76, "PBE0": 1.78, "ωB97M-V": 1.79, "Hartree–Fock": 1.81, "MP2": 1.78, "CCSD(T)": 1.79, "ZBL": 1.83, "Kr–C": 1.8, "Molière": 2.14}, "formulas'_errors_in_%_of_r²SCAN's_area": {"ZBL": 2.7, "Kr–C": 1.1, "Molière": 19.7}, "nuclear_stopping": {"He on Sn": {"energy_in_the_laboratory_eV": 103, "eV_Å²": {"r²SCAN": 11.6, "ZBL": 12.0}}, "Sn on He": {"energy_in_the_laboratory_eV": 3066, "eV_Å²": {"r²SCAN": 345.0, "ZBL": 354.0}}}}, {"energy_eV": 300, "area_Å²": {"r²SCAN": 0.876, "LDA": 0.871, "PBE0": 0.875, "ωB97M-V": 0.876, "Hartree–Fock": 0.88, "MP2": 0.875, "CCSD(T)": 0.875, "ZBL": 0.9, "Kr–C": 0.89, "Molière": 1.01}, "formulas'_errors_in_%_of_r²SCAN's_area": {"ZBL": 2.7, "Kr–C": 1.6, "Molière": 15.3}, "nuclear_stopping": {"He on Sn": {"energy_in_the_laboratory_eV": 310, "eV_Å²": {"r²SCAN": 17.1, "ZBL": 17.6}}, "Sn on He": {"energy_in_the_laboratory_eV": 9197, "eV_Å²": {"r²SCAN": 508.0, "ZBL": 522.0}}}}, {"energy_eV": 1000, "area_Å²": {"r²SCAN": 0.357, "LDA": 0.357, "PBE0": 0.357, "ωB97M-V": 0.357, "Hartree–Fock": 0.358, "MP2": 0.357, "CCSD(T)": 0.357, "ZBL": 0.363, "Kr–C": 0.358, "Molière": 0.37}, "formulas'_errors_in_%_of_r²SCAN's_area": {"ZBL": 1.6, "Kr–C": 0.0, "Molière": 3.6}, "nuclear_stopping": {"He on Sn": {"energy_in_the_laboratory_eV": 1034, "eV_Å²": {"r²SCAN": 23.3, "ZBL": 23.7}}, "Sn on He": {"energy_in_the_laboratory_eV": 30658, "eV_Å²": {"r²SCAN": 692.0, "ZBL": 703.0}}}}, {"energy_eV": 3000, "area_Å²": {"r²SCAN": 0.132, "LDA": 0.132, "PBE0": 0.132, "ωB97M-V": 0.132, "Hartree–Fock": 0.132, "MP2": 0.132, "CCSD(T)": 0.132, "ZBL": 0.136, "Kr–C": 0.132, "Molière": 0.129}, "formulas'_errors_in_%_of_r²SCAN's_area": {"ZBL": 3.0, "Kr–C": -0.1, "Molière": -2.5}, "nuclear_stopping": {"He on Sn": {"energy_in_the_laboratory_eV": 3101, "eV_Å²": {"r²SCAN": 25.9, "ZBL": 26.6}}, "Sn on He": {"energy_in_the_laboratory_eV": 91975, "eV_Å²": {"r²SCAN": 768.0, "ZBL": 790.0}}}}]}, "electronic_states": {"about": "In r²SCAN. The screening is the energy as a share of the bare nuclei's repulsion. The spin is the excess of electrons with one spin over those with the other, or 2S. Where S² is well over S(S + 1), the determinant mixes several spin states, and its spin needn't be the true ground state's. Other methods' spins are given where their lowest configuration's differs. A dipole is positive if the second atom's end is. The next configuration's energy is over the lowest's, and is given only where one that was run lies within 1 eV. It has to differ in its numbers of σ, π, δ or φ electrons, or of doubly filled orbitals.", "values": [{"distance_Å": 0.1, "screening": 0.467, "electrons": "22 σ, 22 π, 8 δ", "spin": 2, "S²": 2.01, "highest_filled_level_eV": -5.79, "dipole_D": -0.35, "next_configuration_eV": 0.59, "starts_tried": 9}, {"distance_Å": 0.125, "screening": 0.403, "electrons": "22 σ, 22 π, 8 δ", "spin": 2, "S²": 2.01, "highest_filled_level_eV": -5.83, "dipole_D": -0.39, "next_configuration_eV": 0.68, "starts_tried": 10}, {"distance_Å": 0.15, "screening": 0.352, "electrons": "22 σ, 22 π, 8 δ", "spin": 2, "S²": 2.01, "highest_filled_level_eV": -5.84, "dipole_D": -0.41, "next_configuration_eV": 0.7, "starts_tried": 10}, {"distance_Å": 0.2, "screening": 0.28, "electrons": "22 σ, 22 π, 8 δ", "spin": 2, "S²": 2.01, "highest_filled_level_eV": -5.91, "dipole_D": -0.38, "next_configuration_eV": 0.86, "starts_tried": 10}, {"distance_Å": 0.25, "screening": 0.227, "electrons": "22 σ, 22 π, 8 δ", "spin": 2, "S²": 2.01, "highest_filled_level_eV": -6.17, "dipole_D": -0.41, "starts_tried": 10}, {"distance_Å": 0.3, "screening": 0.183, "electrons": "22 σ, 22 π, 8 δ", "spin": 2, "S²": 2.01, "highest_filled_level_eV": -6.32, "dipole_D": -0.46, "starts_tried": 10}, {"distance_Å": 0.35, "screening": 0.147, "electrons": "22 σ, 22 π, 8 δ", "spin": 2, "S²": 2.01, "highest_filled_level_eV": -6.28, "dipole_D": -0.5, "starts_tried": 10}, {"distance_Å": 0.4, "screening": 0.119, "electrons": "22 σ, 22 π, 8 δ", "spin": 2, "S²": 2.01, "highest_filled_level_eV": -6.3, "dipole_D": -0.55, "starts_tried": 10}, {"distance_Å": 0.45, "screening": 0.0972, "electrons": "22 σ, 22 π, 8 δ", "spin": 2, "S²": 2.01, "highest_filled_level_eV": -6.33, "dipole_D": -0.66, "starts_tried": 10}, {"distance_Å": 0.5, "screening": 0.0808, "electrons": "22 σ, 22 π, 8 δ", "spin": 2, "S²": 2.01, "highest_filled_level_eV": -6.32, "dipole_D": -0.85, "starts_tried": 10}, {"distance_Å": 0.6, "screening": 0.0578, "electrons": "22 σ, 22 π, 8 δ", "spin": 2, "S²": 2.01, "highest_filled_level_eV": -6.15, "dipole_D": -1.48, "starts_tried": 10}, {"distance_Å": 0.7, "screening": 0.0424, "electrons": "22 σ, 22 π, 8 δ", "spin": 2, "S²": 2.01, "highest_filled_level_eV": -5.82, "dipole_D": -2.18, "starts_tried": 10}, {"distance_Å": 0.8, "screening": 0.031, "electrons": "22 σ, 22 π, 8 δ", "spin": 2, "S²": 2.01, "highest_filled_level_eV": -5.48, "dipole_D": -2.52, "starts_tried": 10}, {"distance_Å": 0.9, "screening": 0.0223, "electrons": "22 σ, 22 π, 8 δ", "spin": 2, "S²": 2.01, "highest_filled_level_eV": -5.22, "dipole_D": -2.51, "starts_tried": 8}, {"distance_Å": 1.0, "screening": 0.0158, "electrons": "22 σ, 22 π, 8 δ", "spin": 2, "S²": 2.01, "highest_filled_level_eV": -5.04, "dipole_D": -2.37, "starts_tried": 9}, {"distance_Å": 1.1, "screening": 0.0112, "electrons": "22 σ, 22 π, 8 δ", "spin": 2, "S²": 2.01, "highest_filled_level_eV": -4.9, "dipole_D": -2.21, "starts_tried": 9}, {"distance_Å": 1.2, "screening": 0.00792, "electrons": "22 σ, 22 π, 8 δ", "spin": 2, "S²": 2.01, "highest_filled_level_eV": -4.78, "dipole_D": -2.04, "starts_tried": 9}, {"distance_Å": 1.3, "screening": 0.00562, "electrons": "22 σ, 22 π, 8 δ", "spin": 2, "S²": 2.01, "highest_filled_level_eV": -4.68, "dipole_D": -1.86, "starts_tried": 10}, {"distance_Å": 1.4, "screening": 0.004, "electrons": "22 σ, 22 π, 8 δ", "spin": 2, "S²": 2.01, "highest_filled_level_eV": -4.59, "dipole_D": -1.69, "starts_tried": 10}, {"distance_Å": 1.5, "screening": 0.00287, "electrons": "22 σ, 22 π, 8 δ", "spin": 2, "S²": 2.01, "highest_filled_level_eV": -4.52, "dipole_D": -1.51, "starts_tried": 10}, {"distance_Å": 1.6, "screening": 0.00206, "electrons": "22 σ, 22 π, 8 δ", "spin": 2, "S²": 2.01, "highest_filled_level_eV": -4.46, "dipole_D": -1.34, "starts_tried": 10}, {"distance_Å": 1.8, "screening": 0.00107, "electrons": "22 σ, 22 π, 8 δ", "spin": 2, "S²": 2.01, "highest_filled_level_eV": -4.4, "dipole_D": -1.03, "starts_tried": 10}, {"distance_Å": 2.0, "screening": 0.000558, "electrons": "22 σ, 22 π, 8 δ", "spin": 2, "S²": 2.01, "highest_filled_level_eV": -4.37, "dipole_D": -0.76, "starts_tried": 10}, {"distance_Å": 2.2, "screening": 0.000285, "electrons": "22 σ, 22 π, 8 δ", "spin": 2, "S²": 2.01, "highest_filled_level_eV": -4.36, "dipole_D": -0.54, "next_configuration_eV": 0.86, "starts_tried": 10}, {"distance_Å": 2.4, "screening": 0.00014, "electrons": "22 σ, 22 π, 8 δ", "spin": 2, "S²": 2.01, "highest_filled_level_eV": -4.37, "dipole_D": -0.37, "next_configuration_eV": 0.55, "starts_tried": 10}, {"distance_Å": 2.6, "screening": 6.46e-05, "electrons": "22 σ, 22 π, 8 δ", "spin": 2, "S²": 2.01, "highest_filled_level_eV": -4.38, "dipole_D": -0.25, "next_configuration_eV": 0.35, "starts_tried": 10}]}, "convergence_with_the_basis": [{"distance_Å": 0.15, "r²SCAN_eV": {"double_zeta": 3387.4, "triple_zeta": 3383.5, "quadruple_zeta": 3382.6}, "triple_over_quadruple_in_%": 0.0}, {"distance_Å": 0.45, "r²SCAN_eV": {"double_zeta": 313.3, "triple_zeta": 311.1, "quadruple_zeta": 310.2}, "triple_over_quadruple_in_%": 0.3}, {"distance_Å": 0.9, "r²SCAN_eV": {"double_zeta": 35.98, "triple_zeta": 35.6, "quadruple_zeta": 35.56}, "triple_over_quadruple_in_%": 0.1}, {"distance_Å": 1.5, "r²SCAN_eV": {"double_zeta": 2.8, "triple_zeta": 2.75, "quadruple_zeta": 2.746}, "triple_over_quadruple_in_%": 0.2}], "against_VASP": {"about": "How close VASP's PAW files can come. These are other runs than those above: r²SCAN without spin and with Fermi smearing of 0.3 eV, for the pair and its atoms, so that both codes treat spin and occupations alike. The values are free energies. VASP had its PBE-made files, a cubic box of 11 Å and the stated cutoff. Its error is against PySCF with all electrons, and includes those of its frozen cores, its overlapping spheres, its cutoff and its box, and that of PySCF's basis. The box's reached 3.5% in tests with Cs, at 3 eV. VASP's error is given as a percentage only where the all-electron repulsion is over 3 eV. A null is a run that didn't converge or finish, as VASP's may not where its spheres overlap far.", "values": [{"distance_Å": 0.5, "all_electrons_eV": 233.1, "VASP_eV": {"He and Sn at 400 eV": 113.3, "He and Sn_d at 400 eV": 220.9, "He_GW and Sn_sv_GW at 900 eV": 278.2}, "error_in_%": {"He and Sn at 400 eV": -51.4, "He and Sn_d at 400 eV": -5.2, "He_GW and Sn_sv_GW at 900 eV": 19.4}}, {"distance_Å": 0.6, "all_electrons_eV": 139.3, "VASP_eV": {"He and Sn at 400 eV": 75.91, "He and Sn_d at 400 eV": 134.4, "He_GW and Sn_sv_GW at 900 eV": 158.9}, "error_in_%": {"He and Sn at 400 eV": -45.5, "He and Sn_d at 400 eV": -3.5, "He_GW and Sn_sv_GW at 900 eV": 14.1}}, {"distance_Å": 0.7, "all_electrons_eV": 87.75, "VASP_eV": {"He and Sn at 400 eV": 50.99, "He and Sn_d at 400 eV": 79.93, "He_GW and Sn_sv_GW at 900 eV": 94.42}, "error_in_%": {"He and Sn at 400 eV": -41.9, "He and Sn_d at 400 eV": -8.9, "He_GW and Sn_sv_GW at 900 eV": 7.6}}, {"distance_Å": 0.8, "all_electrons_eV": 56.13, "VASP_eV": {"He and Sn at 400 eV": 34.17, "He and Sn_d at 400 eV": 46.93, "He_GW and Sn_sv_GW at 900 eV": 57.77}, "error_in_%": {"He and Sn at 400 eV": -39.1, "He and Sn_d at 400 eV": -16.4, "He_GW and Sn_sv_GW at 900 eV": 2.9}}, {"distance_Å": 0.9, "all_electrons_eV": 35.97, "VASP_eV": {"He and Sn at 400 eV": 22.81, "He and Sn_d at 400 eV": 28.22, "He_GW and Sn_sv_GW at 900 eV": 36.33}, "error_in_%": {"He and Sn at 400 eV": -36.6, "He and Sn_d at 400 eV": -21.5, "He_GW and Sn_sv_GW at 900 eV": 1.0}}, {"distance_Å": 1.0, "all_electrons_eV": 23.13, "VASP_eV": {"He and Sn at 400 eV": 15.22, "He and Sn_d at 400 eV": 18.07, "He_GW and Sn_sv_GW at 900 eV": 23.2}, "error_in_%": {"He and Sn at 400 eV": -34.2, "He and Sn_d at 400 eV": -21.9, "He_GW and Sn_sv_GW at 900 eV": 0.3}}, {"distance_Å": 1.1, "all_electrons_eV": 14.99, "VASP_eV": {"He and Sn at 400 eV": 10.28, "He and Sn_d at 400 eV": 12.41, "He_GW and Sn_sv_GW at 900 eV": 15.01}, "error_in_%": {"He and Sn at 400 eV": -31.4, "He and Sn_d at 400 eV": -17.2, "He_GW and Sn_sv_GW at 900 eV": 0.1}}, {"distance_Å": 1.2, "all_electrons_eV": 9.826, "VASP_eV": {"He and Sn at 400 eV": 7.162, "He and Sn_d at 400 eV": 8.854, "He_GW and Sn_sv_GW at 900 eV": 9.845}, "error_in_%": {"He and Sn at 400 eV": -27.1, "He and Sn_d at 400 eV": -9.9, "He_GW and Sn_sv_GW at 900 eV": 0.2}}, {"distance_Å": 1.3, "all_electrons_eV": 6.534, "VASP_eV": {"He and Sn at 400 eV": 5.192, "He and Sn_d at 400 eV": 6.324, "He_GW and Sn_sv_GW at 900 eV": 6.554}, "error_in_%": {"He and Sn at 400 eV": -20.5, "He and Sn_d at 400 eV": -3.2, "He_GW and Sn_sv_GW at 900 eV": 0.3}}, {"distance_Å": 1.4, "all_electrons_eV": 4.419, "VASP_eV": {"He and Sn at 400 eV": 3.876, "He and Sn_d at 400 eV": 4.444, "He_GW and Sn_sv_GW at 900 eV": 4.433}, "error_in_%": {"He and Sn at 400 eV": -12.3, "He and Sn_d at 400 eV": 0.6, "He_GW and Sn_sv_GW at 900 eV": 0.3}}, {"distance_Å": 1.5, "all_electrons_eV": 3.047, "VASP_eV": {"He and Sn at 400 eV": 2.908, "He and Sn_d at 400 eV": 3.097, "He_GW and Sn_sv_GW at 900 eV": 3.052}, "error_in_%": {"He and Sn at 400 eV": -4.6, "He and Sn_d at 400 eV": 1.7, "He_GW and Sn_sv_GW at 900 eV": 0.2}}, {"distance_Å": 1.6, "all_electrons_eV": 2.147, "VASP_eV": {"He and Sn at 400 eV": 2.15, "He and Sn_d at 400 eV": 2.178, "He_GW and Sn_sv_GW at 900 eV": 2.146}}]}, "run_times": ["a free atom's levels in PySCF, in r²SCAN and then Hartree–Fock, to choose its frozen core, 2 runs (1 atoms): 2 to 9 s each on 16 vCPUs (AMD EPYC).", "all-electron runs of a free atom in PySCF: a search of its configurations in r²SCAN, and then LDA, PBE0, ωB97M-V, Hartree–Fock, MP2 and CCSD(T), 2 runs (1 atoms): 6 to 44 s each on 16 vCPUs (AMD EPYC).", "all-electron runs of the pair at each distance in PySCF: a search of its configurations in r²SCAN, and then LDA, PBE0, ωB97M-V, Hartree–Fock, MP2 and CCSD(T) (2 atoms): 531 s on 32 vCPUs (AMD EPYC).", "a search of the pair's configurations, in all-electron Hartree–Fock in PySCF (2 atoms): 170 s on 16 vCPUs (AMD EPYC).", "all-electron r²SCAN single points without spin in PySCF, of the pair and its atoms (2 atoms): 29 s on 16 vCPUs (AMD EPYC)."]}